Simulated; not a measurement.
{"formula": "LiEuF4", "space_group": "I4_1/a", "property": "relaxed structure and formation energy", "method": {"name": "r²SCAN", "program": "dft", "known_error": "On oxides and halides in our tests, it missed measured formation enthalpies by 0.07 eV per atom and volumes by 1% on average. Its competing phases and elements may have used any of our builds. Put on one zero, their energies agreed within 0.13 meV per atom in nine of ten, but about one magnetic run in fifty ended in another state."}, "notes": ["A learned potential took the relaxation's first steps, and DFT finished it. No distortion of lower symmetry was looked for, except any that an order of spins or orbitals brings, so the crystal may be unstable against one.", "The hull is built from a list of measured and predicted phases of these elements, in the same method. Most of those were relaxed by a learned potential and then loosely by DFT, which in a few left the potential's cell as it was.", "The formation energy is relative to bcc Li, distorted bcc Eu (antiferromagnetic in r²SCAN) and F₂ molecules.", "r²SCAN puts Eu's filled 4f levels too high, which narrows the gap of a compound of divalent Eu or closes it, and its volume can be 5% too small. It also binds trivalent Eu too weakly, by about 0.6 eV for each Eu atom beyond its usual error, in our test against measurement.", "Beside the open 4f shell of trivalent Ce, Eu or Yb, the gap in r²SCAN usually opens at the 4f levels, and was 4 to 8 times too narrow in our tests on five oxides.", "r²SCAN can choose the wrong magnetic order, or give one to a crystal that really has none."], "caution": "Some of these results are doubtful; see the notes after them.", "values": {"formation_energy_eV_per_atom": -3.724, "energy_above_hull_meV_per_atom": 0, "cohesive_energy_eV_per_atom": 4.94, "band_gap_eV": 1.07, "gap_is_direct": true, "least_direct_gap_eV": 1.07, "density_g_per_cm3": 5.21, "volume_Å3_per_atom": 12.49, "magnetic_order": "antiferromagnetic", "kind_of_order_is_decided_in_this_method": true, "net_moment_μB_per_formula_unit": 0.0, "dimensions_of_bonding": 3, "is_polar": false, "nearest_neighbours_Å": {"Li–F": 1.9, "Eu–F": 2.3}, "neighbours": {"Li": "4 F at 1.90 Å [LiF₄ tetrahedron, angles 103 to 122°]", "Eu": "8 F (4 at 2.30 and 4 at 2.35 Å) [EuF₈ triangular dodecahedron]", "F": "1 Li at 1.90 Å and 2 Eu at 2.30 and 2.35 Å"}, "shortest_distances_of_other_pairs_Å": {"Li–Eu": 3.69, "Li–Li": 3.79, "Eu–Eu": 3.79}, "lowest_mixture_of_other_formulas": [{"formula": "EuF3", "space_group": "P6_3cm", "share_of_atoms": 0.667, "formation_energy_eV_per_atom": -3.995, "structure_is_by_analogy": true}, {"formula": "LiF", "space_group": "Fm-3m", "share_of_atoms": 0.333, "formation_energy_eV_per_atom": -3.171, "structure_is_from": "the Materials Project"}], "energy_above_that_mixture_meV_per_atom": -3}, "structure": {"origin_choice": 2, "cell": {"a": 5.213, "c": 11.031}, "sites": [["Li", "4a", 0, 0.25, 0.125], ["Eu", "4b", 0, 0.25, 0.625], ["F", "16f", 0.164, 0.0239, 0.7921]], "relaxed_in": "r²SCAN", "before_relaxation": {"source": "a guess, made by putting other elements into another crystal's structure, and relaxing or resizing it with learned potentials", "space_group": "I4_1/a", "origin_choice": 2, "cell": {"a": 5.231, "c": 10.928}, "sites": [["Li", "4a", 0, 0.25, 0.125], ["Eu", "4b", 0, 0.25, 0.625], ["F", "16f", 0.1666, 0.0223, 0.7915]]}}, "notes_on_the_results": {"notes": ["The lowest orders that were compared lie within 1 meV per magnetic atom of each other, so in this method the crystal would order only below about 10 K, if at all, unless other pairs of spins couple more strongly.", "Through its 4 F, Li shares corners with 8 Eu. Through its 8 F, Eu shares edges with 4 Eu, and corners with 8 Li.", "The EuF₃ in the mixture lies 3 meV per atom below a measured form, which is in space group Pnma (COD 1532444).", "Another structure of this formula, one built by analogy with a form of LiYF₄, in space group C2/c, is level with the crystal, and has nearly the same volume.", "The relaxed crystal is itself among the listed phases, one built by analogy with a form of LiYF₄.", "Its Eu has a moment of about 6 μB, which marks it as trivalent, or nearly so. The real trivalent ion has no moment in its ground state, since its orbital moment, which is left out here, cancels its spin. r²SCAN also puts its one empty majority-spin 4f level at or just above the Fermi level, which closes any real gap or makes it far too narrow.", "The band gap is direct, at Γ. The valence bands are as high at the zone-boundary point k = (0.5, 0.5, 0), to within 0.01 eV. Here k is in the reciprocal axes of the conventional cell."]}, "run_times": {"relaxation_and_ground_state": ["The learned potential PET-OMat, first guess at the structure, which DFT may not use (12 atoms): 9 s on 4 vCPUs (AMD EPYC).", "r²SCAN single point, 7 runs (12 atoms, spin-polarised): from 9 s (75 k-points, light settings) to 43 s (245 k-points) on 4 vCPUs (Intel Xeon), summing to 2.5 min.", "r²SCAN single point, 4 runs (24 atoms, 64 k-points, spin-polarised, light settings): 11 to 19 s each on 16 vCPUs (Intel Xeon), summing to 57 s.", "r²SCAN relaxation (12 atoms, 128 k-points, spin-polarised, 7 steps): 15 s on 16 vCPUs (Intel Xeon).", "r²SCAN single point with band energies, 2 runs (12 atoms, 245 k-points, spin-polarised): 15 s (bands at 36 k-points) and 21 s (bands at 81 k-points) on 16 vCPUs (Intel Xeon).", "Together these used 39 vCPU-minutes."]}}